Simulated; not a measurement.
{"material": "amorphous Zr₀.₇Si₀.₃O₂ on monolayer WSe₂", "family": "amorphous insulators on monolayer channels", "design": {"channel": "WSe2", "host": "Zr", "guest": "Si", "share": 0.3, "nitrogen": 0}, "what": "one periodic stack of amorphous Zr₀.₇Si₀.₃O₂ and monolayer WSe₂, with two interfaces", "formula": "W12Zr28H8O84Se24Si12", "method": "A stack is periodic, with one perfect trigonal prismatic sheet of 12 formula units between the two faces of a film of the insulator. The film was melted and quenched alone by the learned potential PET-MAD, with every mass set to 25 u, and four hydrogens on each face, which extra anions balance (two H₂O in an oxide). Restraints kept it within 21 Å, the anions apart, and each hydrogen on an anion near its face. That potential, with D3's dispersion, laid the sheet on the film and set the stack's height. Then r²SCAN+rVV10 relaxed its atoms for up to about eight steps at Γ, and r²SCAN at one other k-point lined up the sheet and the film's middle by the potentials at their atoms. The insulator's edges are medians over 6 cells of the glass alone, which PET-MAD quenched and r²SCAN relaxed. They are from PBE0 with 1/ε∞ of exact exchange, in one snapshot of PET-MAD's zero-point and 300 K vibrations. The sheet is cut from the 2H crystal, as r²SCAN+rVV10 relaxes that. Its edges are the free sheet's in HSE06, each moved as spin–orbit coupling moves r²SCAN's. The code is our DFT code, but for the crystal, the spin–orbit shifts and the glass's ε∞, which are VASP's.", "check_against_measurements": {"summary": "This method failed its check, against 20 barriers for holes by photoemission on MoS₂ and WS₂ of one or more layers. A change of insulator was 1.31 eV off (root mean square), where 0.5 was allowed and predicting no change gives 1.28. The values were 1.0 eV off, and the worst, one each of TiO₂ and ZnO, 2.5 eV. Three changes of channel on silica were 0.95 eV off, against 0.57. Six conduction edges by internal photoemission were from 0.4 eV too low to 1.4 eV too high. These figures are from before hydrogen was tethered to the anions in the melt. The channel's gap, which the barrier for electrons subtracts, is unchecked, as are the density, the permittivity and the bonds.", "properties": {}}, "caveats": ["The barriers rest on the dipoles of the film's faces, which the potential and the assumed amount of hydrogen set, and the standard errors leave that out. The potential feels no long-range field, and nothing keeps a film unpolarised. So a stack's barriers are for the film's middle, between faces whose own can differ by 2 eV. An insulator that is grown on a sheet may meet it quite differently, and its screening of the sheet's gap isn't included.", "A stack has a gap if r²SCAN gives it over 0.3 eV at its one k-point. The others are averaged in, and the mean is unsound if they are the majority.", "By our own rule, a cell is partly crystallised if its cations' strongest Bragg peak is over half a perfect crystal's. Glassy ones have 0.15 to 0.4 of it, and some lie between.", "The hybrid's gaps of these glasses can miss those of real films by about 2 eV either way. Silica's is 9.9 eV against a measured 8.9 (Afanas'ev and Stesmans, 2000).", "The quick quench leaves defects in some films, such as molecules of water, or silicon with under four anions."], "this_stack": {"electron_barrier_ev": 0.577, "hole_barrier_ev": 3.886, "r2scan_gap_at_one_k_point_ev": 1.924}, "mean_of_all_stacks": {"electron_barrier_ev": 1.121, "hole_barrier_ev": 3.341, "percent_with_a_gap": 100.0}, "partly_crystallised": false, "strongest_bragg_peak_of_the_cations": 0.244, "closest_pair_across_without_hydrogen": {"atoms": "Se–O", "angstrom": 2.99}, "hydrogens_on_no_anion": 0, "oxygens_with_two_or_more_hydrogens": 2, "silicons_with_under_four_anions": 0, "quench_ps": 14.4, "structure_from_learned_potential": {"lattice_angstrom": [[11.424, 0.0, 0.0], [-5.712, 9.894, 0.0], [0.0, 0.0, 26.139]], "sites_fractional": [["W", 0.1732, 0.6632, 0.0592], ["Se", 0.8419, 0.3319, 0.9962], ["Se", 0.841, 0.3307, 0.1236], ["W", 0.3415, 0.9983, 0.059], ["Se", 0.0075, 0.6645, 0.9957], ["Se", 0.0092, 0.6658, 0.1235], ["W", 0.1735, 0.164, 0.0601], ["Se", 0.8411, 0.8311, 0.9959], ["Se", 0.8422, 0.8322, 0.1234], ["W", 0.341, 0.4983, 0.0604], ["Se", 0.0082, 0.165, 0.9961], ["Se", 0.0071, 0.1643, 0.1236], ["W", 0.5096, 0.8319, 0.0592], ["Se", 0.1749, 0.4968, 0.9961], ["Se", 0.174, 0.4981, 0.1237], ["W", 0.5086, 0.3313, 0.0602], ["Se", 0.1744, 0.9986, 0.9956], ["Se", 0.1751, 0.9974, 0.1229], ["W", 0.6757, 0.6652, 0.0601], ["Se", 0.3407, 0.3313, 0.998], ["Se", 0.341, 0.331, 0.1238], ["W", 0.8413, 0.9982, 0.0595], ["Se", 0.5083, 0.664, 0.9966], ["Se", 0.5087, 0.6656, 0.1235], ["W", 0.6748, 0.1645, 0.0595], ["Se", 0.3415, 0.8309, 0.9957], ["Se", 0.3414, 0.8297, 0.1214], ["W", 0.8428, 0.4985, 0.0603], ["Se", 0.5085, 0.1657, 0.9958], ["Se", 0.5076, 0.1637, 0.123], ["W", 0.0081, 0.8313, 0.0594], ["Se", 0.6765, 0.4981, 0.9974], ["Se", 0.6751, 0.4982, 0.1238], ["W", 0.0077, 0.3311, 0.06], ["Se", 0.6755, 0.9986, 0.9954], ["Se", 0.6747, 0.9981, 0.1232], ["Si", 0.4068, 0.9833, 0.278], ["O", 0.8807, 0.2423, 0.6096], ["O", 0.0413, 0.0077, 0.5621], ["Zr", 0.2495, 0.6572, 0.6914], ["O", 0.5547, 0.3465, 0.8361], ["Zr", 0.779, 0.1958, 0.7657], ["O", 0.2354, 0.0442, 0.6277], ["O", 0.2454, 0.8083, 0.6401], ["O", 0.1051, 0.6587, 0.7377], ["O", 0.4883, 0.4139, 0.5301], ["Zr", 0.1898, 0.0795, 0.8424], ["O", 0.5633, 0.8263, 0.4448], ["O", 0.2607, 0.1387, 0.5134], ["Si", 0.9795, 0.1697, 0.3202], ["Zr", 0.7777, 0.2071, 0.5173], ["Zr", 0.8465, 0.9383, 0.5845], ["O", 0.8644, 0.1399, 0.8245], ["O", 0.6184, 0.2582, 0.3622], ["O", 0.28, 0.5148, 0.7329], ["O", 0.8081, 0.7853, 0.6408], ["O", 0.3653, 0.1147, 0.4205], ["O", 0.0397, 0.561, 0.5529], ["O", 0.6542, 0.7851, 0.5686], ["O", 0.5828, 0.3322, 0.4555], ["O", 0.7149, 0.9683, 0.642], ["O", 0.7089, 0.3111, 0.5535], ["O", 0.1941, 0.9134, 0.8308], ["O", 0.1832, 0.5839, 0.3012], ["Zr", 0.2201, 0.0888, 0.3578], ["O", 0.7419, 0.3576, 0.7503], ["O", 0.3601, 0.6929, 0.375], ["O", 0.5705, 0.0935, 0.2739], ["Zr", 0.5346, 0.9612, 0.6946], ["O", 0.1364, 0.3842, 0.8295], ["Si", 0.1396, 0.9835, 0.5226], ["O", 0.8209, 0.048, 0.3271], ["Zr", 0.5333, 0.2715, 0.7642], ["O", 0.2073, 0.2119, 0.4163], ["Zr", 0.9317, 0.5026, 0.7187], ["O", 0.0299, 0.9076, 0.477], ["O", 0.4276, 0.624, 0.2871], ["Si", 0.6668, 0.8275, 0.7734], ["O", 0.4402, 0.8769, 0.5633], ["O", 0.4088, 0.3005, 0.3413], ["O", 0.6464, 0.954, 0.7541], ["O", 0.2829, 0.4058, 0.4797], ["O", 0.8443, 0.53, 0.4742], ["O", 0.1915, 0.2636, 0.6886], ["Si", 0.8648, 0.6811, 0.6284], ["Zr", 0.4585, 0.5458, 0.7635], ["O", 0.3357, 0.9771, 0.2234], ["Zr", 0.5998, 0.7229, 0.6454], ["O", 0.2567, 0.5833, 0.5991], ["O", 0.4796, 0.5378, 0.6249], ["O", 0.0445, 0.9283, 0.3798], ["Zr", 0.7734, 0.437, 0.3989], ["O", 0.8449, 0.3902, 0.3301], ["O", 0.7835, 0.029, 0.532], ["O", 0.5166, 0.4252, 0.736], ["O", 0.9582, 0.0864, 0.6354], ["Zr", 0.2469, 0.7489, 0.559], ["O", 0.7107, 0.5576, 0.371], ["Zr", 0.5523, 0.1404, 0.4268], ["O", 0.3235, 0.2263, 0.8887], ["O", 0.3725, 0.4239, 0.8244], ["Zr", 0.2795, 0.9415, 0.7612], ["Zr", 0.1018, 0.2991, 0.747], ["O", 0.8212, 0.899, 0.7938], ["O", 0.5181, 0.566, 0.4232], ["O", 0.9865, 0.5506, 0.3972], ["O", 0.909, 0.0322, 0.4303], ["O", 0.7131, 0.1533, 0.6874], ["O", 0.0734, 0.1288, 0.7877], ["O", 0.0108, 0.2608, 0.3741], ["Zr", 0.6907, 0.458, 0.5261], ["Zr", 0.034, 0.5318, 0.4731], ["O", 0.6008, 0.1434, 0.809], ["O", 0.2273, 0.6771, 0.4817], ["O", 0.3263, 0.1397, 0.7828], ["O", 0.7823, 0.2758, 0.4436], ["O", 0.7916, 0.7789, 0.4271], ["O", 0.0229, 0.7894, 0.6196], ["O", 0.7885, 0.6059, 0.5762], ["Zr", 0.7134, 0.9287, 0.3925], ["O", 0.9961, 0.3366, 0.5056], ["O", 0.3642, 0.8275, 0.7392], ["O", 0.5574, 0.714, 0.8115], ["O", 0.3926, 0.8382, 0.2916], ["O", 0.9521, 0.2733, 0.2862], ["Zr", 0.3668, 0.6144, 0.4418], ["Si", 0.8347, 0.1288, 0.6582], ["O", 0.0536, 0.4828, 0.6654], ["Zr", 0.0906, 0.2773, 0.4455], ["Si", 0.4427, 0.3672, 0.8649], ["O", 0.968, 0.369, 0.7611], ["O", 0.6314, 0.7227, 0.7239], ["O", 0.997, 0.0174, 0.8708], ["Zr", 0.059, 0.4203, 0.5926], ["O", 0.326, 0.0244, 0.3183], ["O", 0.4621, 0.0812, 0.7196], ["O", 0.1006, 0.1396, 0.3125], ["Si", 0.6606, 0.6553, 0.3929], ["Zr", 0.5754, 0.8722, 0.5203], ["O", 0.4315, 0.6568, 0.5169], ["O", 0.6495, 0.7581, 0.3522], ["O", 0.5101, 0.4854, 0.9088], ["Zr", 0.3807, 0.2858, 0.4653], ["Zr", 0.3729, 0.4934, 0.561], ["O", 0.4569, 0.7685, 0.6637], ["Si", 0.928, 0.0417, 0.8211], ["Zr", 0.7255, 0.1818, 0.3196], ["Si", 0.9492, 0.9105, 0.4277], ["O", 0.1483, 0.4692, 0.4205], ["Zr", 0.1573, 0.1672, 0.6246], ["Si", 0.1626, 0.8906, 0.6493], ["O", 0.1846, 0.3284, 0.5804], ["O", 0.1419, 0.9058, 0.7095], ["O", 0.1928, 0.8833, 0.5379], ["Si", 0.3423, 0.6877, 0.3135], ["Zr", 0.0407, 0.45, 0.3451], ["O", 0.5918, 0.0617, 0.491], ["O", 0.9166, 0.1631, 0.7144], ["O", 0.8437, 0.5774, 0.6731], ["O", 0.6258, 0.0426, 0.3786], ["H", 0.3507, 0.929, 0.1962], ["H", 0.4952, 0.3004, 0.3415], ["H", 0.5202, 0.6708, 0.2995], ["H", 0.4202, 0.3801, 0.3241], ["H", 0.6117, 0.1726, 0.8441], ["H", 0.0613, 0.3233, 0.8508], ["H", 0.5513, 0.5748, 0.8943], ["H", 0.2233, 0.3965, 0.8421]]}, "structure_after_r2scan": {"lattice_angstrom": [[11.424, 0.0, 0.0], [-5.712, 9.894, 0.0], [0.0, 0.0, 26.139]], "sites_fractional": [["W", 0.1773, 0.6609, 0.0623], ["Se", 0.8458, 0.3295, 0.9991], ["Se", 0.845, 0.3281, 0.1268], ["W", 0.3453, 0.9966, 0.0621], ["Se", 0.0112, 0.6615, 0.9985], ["Se", 0.0128, 0.6634, 0.1267], ["W", 0.1777, 0.1619, 0.0629], ["Se", 0.8448, 0.8287, 0.9986], ["Se", 0.846, 0.8294, 0.1264], ["W", 0.3454, 0.4964, 0.0632], ["Se", 0.0122, 0.1627, 0.9986], ["Se", 0.0115, 0.1618, 0.1269], ["W", 0.5139, 0.8295, 0.0623], ["Se", 0.1787, 0.4947, 0.9987], ["Se", 0.1781, 0.4957, 0.1269], ["W", 0.5124, 0.3293, 0.063], ["Se", 0.1783, 0.9963, 0.9982], ["Se", 0.1781, 0.9953, 0.1261], ["W", 0.6789, 0.6621, 0.0629], ["Se", 0.3443, 0.3291, 0.0002], ["Se", 0.345, 0.3288, 0.127], ["W", 0.8455, 0.996, 0.0625], ["Se", 0.5122, 0.6623, 0.9991], ["Se", 0.5128, 0.6631, 0.1269], ["W", 0.6783, 0.1621, 0.0625], ["Se", 0.3455, 0.8287, 0.9986], ["Se", 0.3456, 0.8277, 0.1246], ["W", 0.8461, 0.496, 0.0633], ["Se", 0.5123, 0.1635, 0.9984], ["Se", 0.5119, 0.1621, 0.1264], ["W", 0.0121, 0.8289, 0.0622], ["Se", 0.6804, 0.4956, 0.9996], ["Se", 0.6789, 0.4957, 0.1271], ["W", 0.0122, 0.3286, 0.0629], ["Se", 0.6793, 0.9962, 0.9983], ["Se", 0.6791, 0.9961, 0.1265], ["Si", 0.4053, 0.9837, 0.2781], ["O", 0.8778, 0.2431, 0.6076], ["O", 0.0434, 0.0087, 0.5632], ["Zr", 0.2479, 0.656, 0.6916], ["O", 0.5509, 0.3465, 0.8336], ["Zr", 0.7738, 0.1943, 0.7639], ["O", 0.2364, 0.0461, 0.6276], ["O", 0.2495, 0.8126, 0.6395], ["O", 0.104, 0.6578, 0.7369], ["O", 0.4876, 0.4151, 0.5286], ["Zr", 0.1861, 0.078, 0.8426], ["O", 0.5635, 0.8284, 0.4439], ["O", 0.2587, 0.1421, 0.5124], ["Si", 0.9803, 0.1713, 0.3199], ["Zr", 0.7771, 0.2082, 0.5167], ["Zr", 0.8472, 0.9408, 0.5833], ["O", 0.8627, 0.1396, 0.8208], ["O", 0.617, 0.2579, 0.3616], ["O", 0.2745, 0.5134, 0.7327], ["O", 0.8107, 0.7882, 0.6393], ["O", 0.365, 0.1177, 0.4207], ["O", 0.0399, 0.5636, 0.5519], ["O", 0.6558, 0.787, 0.5673], ["O", 0.583, 0.3334, 0.4545], ["O", 0.7146, 0.9694, 0.6395], ["O", 0.7091, 0.3137, 0.5521], ["O", 0.1903, 0.9118, 0.8296], ["O", 0.1839, 0.5893, 0.3012], ["Zr", 0.2199, 0.0889, 0.3581], ["O", 0.7372, 0.3557, 0.7481], ["O", 0.3627, 0.6939, 0.3746], ["O", 0.5679, 0.0968, 0.2732], ["Zr", 0.5298, 0.9608, 0.6917], ["O", 0.1317, 0.379, 0.8295], ["Si", 0.14, 0.9862, 0.5224], ["O", 0.8212, 0.0512, 0.3264], ["Zr", 0.5285, 0.2714, 0.7625], ["O", 0.2078, 0.2156, 0.4154], ["Zr", 0.9286, 0.503, 0.7183], ["O", 0.0255, 0.9089, 0.4782], ["O", 0.426, 0.6239, 0.2862], ["Si", 0.6647, 0.8276, 0.7707], ["O", 0.4407, 0.8771, 0.5633], ["O", 0.4096, 0.3029, 0.3426], ["O", 0.6446, 0.9535, 0.7506], ["O", 0.2822, 0.4092, 0.4794], ["O", 0.8443, 0.5306, 0.4732], ["O", 0.1881, 0.2646, 0.6887], ["Si", 0.8667, 0.6836, 0.6271], ["Zr", 0.4545, 0.5455, 0.7627], ["O", 0.3272, 0.9719, 0.2253], ["Zr", 0.6005, 0.724, 0.6441], ["O", 0.2555, 0.5844, 0.5977], ["O", 0.4807, 0.5394, 0.6227], ["O", 0.0455, 0.9281, 0.3808], ["Zr", 0.7722, 0.4367, 0.3982], ["O", 0.8437, 0.3897, 0.3304], ["O", 0.7844, 0.031, 0.5304], ["O", 0.5102, 0.4234, 0.734], ["O", 0.9576, 0.0902, 0.6338], ["Zr", 0.2466, 0.7508, 0.5587], ["O", 0.7099, 0.5578, 0.3703], ["Zr", 0.5513, 0.1397, 0.426], ["O", 0.3207, 0.2264, 0.887], ["O", 0.3718, 0.4263, 0.8235], ["Zr", 0.278, 0.9409, 0.7613], ["Zr", 0.0968, 0.2972, 0.7474], ["O", 0.8186, 0.8978, 0.7916], ["O", 0.5185, 0.5676, 0.4231], ["O", 0.9855, 0.5499, 0.3966], ["O", 0.9077, 0.0324, 0.4292], ["O", 0.7094, 0.1528, 0.685], ["O", 0.0709, 0.1259, 0.7857], ["O", 0.0109, 0.262, 0.3739], ["Zr", 0.6902, 0.4599, 0.5251], ["Zr", 0.0346, 0.5348, 0.4718], ["O", 0.5966, 0.1409, 0.8072], ["O", 0.2284, 0.6792, 0.481], ["O", 0.3224, 0.1381, 0.7819], ["O", 0.7792, 0.2739, 0.443], ["O", 0.7909, 0.7788, 0.4268], ["O", 0.026, 0.789, 0.6184], ["O", 0.7911, 0.6081, 0.5748], ["Zr", 0.7126, 0.9297, 0.3912], ["O", 0.9953, 0.339, 0.5045], ["O", 0.3635, 0.8274, 0.7379], ["O", 0.5525, 0.7165, 0.8085], ["O", 0.398, 0.8425, 0.2929], ["O", 0.9571, 0.2782, 0.2863], ["Zr", 0.3665, 0.6157, 0.4414], ["Si", 0.8325, 0.1302, 0.6564], ["O", 0.0509, 0.483, 0.6641], ["Zr", 0.091, 0.28, 0.4451], ["Si", 0.441, 0.3679, 0.8642], ["O", 0.9638, 0.369, 0.7599], ["O", 0.6327, 0.7217, 0.722], ["O", 0.9935, 0.0168, 0.869], ["Zr", 0.0576, 0.4222, 0.5918], ["O", 0.3282, 0.0255, 0.3201], ["O", 0.4591, 0.0807, 0.7179], ["O", 0.1007, 0.1398, 0.313], ["Si", 0.6603, 0.6559, 0.3923], ["Zr", 0.5757, 0.8737, 0.5195], ["O", 0.4329, 0.6591, 0.5163], ["O", 0.6498, 0.7591, 0.3516], ["O", 0.5089, 0.4812, 0.9092], ["Zr", 0.3811, 0.2885, 0.4641], ["Zr", 0.3711, 0.4937, 0.5598], ["O", 0.4556, 0.7656, 0.6631], ["Si", 0.9253, 0.0404, 0.8191], ["Zr", 0.7244, 0.1832, 0.3177], ["Si", 0.9477, 0.9108, 0.4278], ["O", 0.1491, 0.471, 0.4193], ["Zr", 0.1575, 0.1688, 0.6249], ["Si", 0.1641, 0.8921, 0.649], ["O", 0.1833, 0.3298, 0.5806], ["O", 0.1405, 0.9051, 0.709], ["O", 0.1962, 0.8874, 0.5362], ["Si", 0.3438, 0.6903, 0.3131], ["Zr", 0.0412, 0.4512, 0.3436], ["O", 0.5907, 0.0623, 0.4907], ["O", 0.9134, 0.164, 0.7128], ["O", 0.8428, 0.5795, 0.672], ["O", 0.626, 0.0443, 0.3774], ["H", 0.3396, 0.9224, 0.1977], ["H", 0.4933, 0.2972, 0.3415], ["H", 0.5199, 0.6702, 0.297], ["H", 0.4185, 0.3732, 0.3198], ["H", 0.6039, 0.1648, 0.8429], ["H", 0.0588, 0.3303, 0.8535], ["H", 0.5586, 0.5735, 0.8975], ["H", 0.2199, 0.4017, 0.8439]]}, "definitions": "The barrier for holes is the channel's valence edge less the insulator's, and that for electrons is the insulator's conduction edge less the channel's. By our own rule, the glass's valence edge passes over one filled level for every 20 anions, which in oxides usually puts it 0.2 to 0.7 eV under the highest, and with nitrogen can put it further. Its conduction edge passes over up to as many empty levels that are spread over fewer than ten atoms.", "run_times": ["r²SCAN and HSE06 on the channel in our DFT code, 2 runs (3 to 12 atoms): 24 to 45 s each on 16 vCPUs (AMD EPYC, Intel Xeon).", "melt, quench and vibrations of the glass with PET-MAD, 6 runs (102 atoms): 1,764 to 1,959 s each on 4 vCPUs (AMD EPYC).", "r²SCAN relaxation of the glass in our DFT code, 6 runs (102 atoms): 129 to 312 s each on 16 vCPUs (AMD EPYC, Intel Xeon).", "levels of the glass in our DFT code, once with HSE06 and twice with dielectric-dependent PBE0, 6 runs (102 atoms): 191 to 314 s each on 16 vCPUs (AMD EPYC, Intel Xeon).", "melt and quench of the film with PET-MAD, 16 runs (132 atoms): 923 to 4,598 s each on 4 vCPUs (AMD EPYC, Intel Xeon).", "relaxation of the sheet on the film with PET-MAD and D3, 16 runs (168 atoms): 529 to 908 s each on 4 vCPUs (AMD EPYC).", "r²SCAN+rVV10 relaxation of the stack in our DFT code, 16 runs (168 atoms): 75 to 250 s each on 16 vCPUs (AMD EPYC, Intel Xeon)."]}